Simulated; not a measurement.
{"fragment": "Al(EtCp)(CH3)", "formula": "AlC8H12", "abbreviations": {"EtCp": "ethylcyclopentadienyl, C7H9"}, "face": "IrAl(110)", "about": "Part of a network of reactions for the thermal atomic layer deposition of IrAl on itself. The slab was cut from the crystal at rev-vdW-DF2's lattice (a = 3.006 Å), and is 6.5 Å thick, with its lowest 50% of atoms held and Al and Ir outermost. In rev-vdW-DF2 it had the lowest surface energy, by only 1 to 3%, of 8 endings of 5 low-index faces that aren't polar, each in its smallest cell, at chemical potentials midway between those of the film's equilibria with its two neighbouring solids. In rev-vdW-DF2's tests of this slab with Cl, CO and an adatom, a finer k-mesh than the energies' moved an energy of adsorption by up to 0.04 eV (2.2%), a wider cell (where the site was the same) by 0.02 eV (1.0%), and more held layers by 0.08 eV (4.1%), where the percentages are of those energies' mean size.", "method": "Plane-wave PAW DFT. rev-vdW-DF2 made the structures and vibrations, from starts that learned potentials proposed, and r²SCAN+rVV10, optB88-vdW and RPBE are single points on those structures. optB88-vdW is close kin to rev-vdW-DF2, so their agreement shows little, and RPBE has no dispersion, so it binds large fragments too weakly. A star marks what is adsorbed. Each fragment is alone in its cell on a clean face, where a film that grows is crowded and rough. Energies are electronic, with no zero-point energy unless they say so. The slab is Al32Ir32, with its lowest 32 atoms held, in a cell of 1.02 nm² by 25 Å, with a dipole correction. Its k-mesh is 2×2 shifted for structures and 3×3 for energies, which are extrapolated from a Gaussian smearing of 0.2 eV. Each energy had a search for lower electronic states. rev-vdW-DF2's also tested for a magnet, and the other methods have spin only where it found one. Free molecules and solids were relaxed in rev-vdW-DF2 too, in cells and meshes of their own, and each method has one cutoff for them and the slab. Atoms count as bonded within 1.22 times the sum of their covalent radii plus 0.1 Å, and hollows of different stacking aren't told apart. Wavenumbers are with the slab held still, so by the reduced mass the stretch of a bond to one of its atoms is too low, by up to about half where that atom is much the lighter.", "search": "The learned potential PET-MAD relaxed 112 starts, which were made by docking it at random sites. It then tried 96 changes to the lowest. Another learned potential relaxed 144 more starts. DFT relaxed 3 of the proposed structures.", "known_errors": ["Against 9 binding energies of H, O and small molecules on Ru, Rh and Ir, derived from measurements, the mean absolute error was 0.33 eV (29% of the mean size) in rev-vdW-DF2, 0.49 (43%) in r²SCAN+rVV10, 0.33 (29%) in optB88-vdW and 0.29 (25%) in RPBE. In rev-vdW-DF2, all of them were too strong. RPBE's error is mostly that of NH₃ and two alkanes, which it binds too weakly or not at all. In rev-vdW-DF2, 7 differences between them of over 0.2 eV (0.61 on average) were 25% off, and 100% had the right sign. So rev-vdW-DF2 missed our pass mark (0.2 eV and 25%, with differences under 50% off and 85% right in sign). Trends between faces are barely tested. No measured case had a halogen, a precursor or a large ligand, or was on Mo or a compound.", "In all 26 whole reactions that were checked against tabulated enthalpies (of metal halides, carbonyls and RuO₄), all four methods put the way from the gaseous precursor to the film too far uphill, by a mean 1.6 to 1.9 eV a molecule (47% to 57% of the mean size). Their spread doesn't show this error, and how it's shared among the steps is unknown.", "A random 75 early fragments were searched again, about three times as hard and from another seed. In rev-vdW-DF2 that found a state over 0.1 eV lower (3% of a mean formation energy) in 6 of them, by at most 0.8 eV. The larger ones among them had had about 50 to 65 starts on PET-MAD, where later ones have 112."], "first_starts_that_became_something_else_on_PET-MAD": {"Al(EtCp)* + CH3*": 11, "Al(CH3)* + (EtCp)*": 7}, "formation_energy_eV": {"reaction": "Al(solid) + 8 CH4(g) → Al(EtCp)(CH3)* + 10 H2(g)", "rev-vdW-DF2": 4.33, "r²SCAN+rVV10": 4.8, "optB88-vdW": 4.41, "RPBE": 7.06, "range": "2.73 eV, 53% of their mean size (0.47 eV without RPBE)", "signs": "agree"}, "in_rev-vdW-DF2": {"bonded": "Al to 2 Al and 2 Ir; C to 1 Ir (×4); C to 1 Al", "bonds_to_the_slab_Å": {"Al1–Ir(s)": [2.53, 2.55], "Al1–Al(s)": [2.58, 3.1], "C13–Ir(s)": [2.24], "C14–Ir(s)": [2.21], "C16–Al(s)": [2.26], "C18–Ir(s)": [2.22], "C20–Ir(s)": [2.22]}, "own_bonds_Å": {"Al1–C2": 1.97, "C6–C10": 1.53, "C10–C13": 1.52, "C13–C14": 1.45, "Al1–C16": 2.22, "C14–C16": 1.52, "C16–C18": 1.52, "C13–C20": 1.51, "C18–C20": 1.45}, "bader_charge_e": 0.31, "bader_charges_e": {"Al1": 2.09, "C2": -0.71, "C6": 0.03, "C10": 0.05, "C13": -0.12, "C14": -0.14, "C16": -0.7, "C18": -0.13, "C20": -0.16}, "work_function_eV": {"clean": 5.22, "with_it": 4.24}, "d_band_centre_of_the_bonded_atoms_when_clean_eV": -1.69, "largest_move_of_a_slab_atom_Å": 0.18, "wavenumbers_cm-1": "68 70 90 105 121 129 155 170 202 225 231 241 252 328 347 406 446 543 594 619 637 658 664 753 772 826 860 873 921 931 956 959 990 1018 1032 1034 1116 1162 1167 1178 1226 1277 1297 1298 1349 1359 1393 1401 1423 1444 1449 2870 2900 2917 2937 2943 2992 3001 3005 3012 3035 3045 3058", "poses_and_their_eV_above_it_on_the_structures_mesh": [["Al to 2 Al and 2 Ir; C to 1 Ir (×4); C to 1 Al", 0.0], ["Al to 2 Al and 2 Ir; C to 1 Ir (×4); C to 1 Al", 0.03], ["Al to 2 Al and 2 Ir; C to 1 Ir (×4); C to 1 Al", 0.05]], "structure_Å": "Al1 0.00 0.00 1.80; C2 -0.67 0.45 3.59; H3 -0.94 -0.45 4.16; H4 0.07 1.02 4.18; H5 -1.58 1.08 3.52; C6 5.04 -2.16 4.31; H7 4.37 -1.38 4.67; H8 4.56 -3.14 4.48; H9 5.96 -2.13 4.91; C10 5.38 -1.96 2.82; H11 6.09 -2.74 2.49; H12 5.90 -0.99 2.69; C13 4.13 -1.95 1.96; C14 3.24 -0.81 1.95; H15 3.56 0.12 2.42; C16 1.80 -1.26 2.14; H17 1.51 -1.05 3.19; C18 1.87 -2.76 1.95; H19 1.11 -3.39 2.43; C20 3.26 -3.18 1.93; H21 3.60 -4.10 2.41; Al(s) -2.02 1.46 -0.04; Al(s) 1.45 -1.00 -0.08; Ir(s) -1.17 -1.02 -0.20; Ir(s) 0.60 1.47 -0.20; Ir(s) 4.07 -1.05 -0.09; Ir(s) 2.37 -3.44 -0.10"}, "notes_on_the_results": {"doubts": ["It has a ring that lies on the slab, and holds its Al by only one carbon, so it's well on the way to splitting."]}, "run_times": ["a search for a fragment's poses with the learned potential PET-MAD (85 atoms): 688 s on 16 vCPUs (AMD EPYC).", "relaxations with a learned potential, and not DFT (85 atoms): 37 s on one shared H100.", "rev-vdW-DF2 relaxation of a slab, 4 runs (64 to 85 atoms): 18 to 123 s each on 16 vCPUs (AMD EPYC, Intel Xeon).", "rev-vdW-DF2 single point on a slab, with a search for lower electronic states, 3 runs (64 to 85 atoms): 13 to 160 s each on 16 vCPUs (AMD EPYC).", "r²SCAN+rVV10 single point on a slab, with a search for lower electronic states, 2 runs (64 to 85 atoms): 79 to 102 s each on 16 vCPUs (AMD EPYC).", "optB88-vdW single point on a slab, with a search for lower electronic states, 2 runs (64 to 85 atoms): 30 to 98 s each on 16 vCPUs (AMD EPYC, Intel Xeon).", "RPBE single point on a slab, with a search for lower electronic states, 2 runs (64 to 85 atoms): 19 to 47 s each on 16 vCPUs (AMD EPYC).", "rev-vdW-DF2 force constants of an adsorbate by finite differences in the DFT code, 4 runs (85 atoms): 268 to 412 s each on 16 vCPUs (AMD EPYC)."]}